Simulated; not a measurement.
{"material": "amorphous Ga₀.₇Al₀.₃O₁.₅ on Si", "family": "amorphous insulators on silicon, germanium and other cubic channels", "design": {"channel": "Si", "host": "Ga", "guest": "Al", "share": 0.3, "nitrogen": 0}, "what": "one cell of amorphous Ga₀.₇Al₀.₃O₁.₅", "formula": "Al15Ga35O75", "method": "Quenched from the melt with the learned potential PET-MAD, which also gave the vibrations, and relaxed with its cell in r²SCAN (our DFT code). The gap with vibrations is from one snapshot, so its difference from the gap at rest is noisy. A gap is at Γ. It passes over one filled level for every 20 anions, and up to as many empty ones that are spread over fewer than ten atoms. The optical permittivity is from r²SCAN in VASP.", "check_against_measurements": {"summary": "This method failed its check, against internal photoemission from one group on 12 channels and photoemission from seven groups on silicon. Between channels, a change in the insulator's conduction edge over the channel's valence edge was 0.68 eV off (root mean square), where 0.5 was allowed and predicting no change gives 0.70. A change of insulator was 0.69 eV off for electrons, against 0.64, and 0.87 for holes, against 0.92. Without silica, both were about twice as far off as predicting no change. Against internal photoemission, the conduction edges of insulators other than silica lay 0.5 eV too low on silicon, on average, and 0.5 eV too high on germanium. Barriers for holes were 0.7 eV too high on average, and Al₂O₃'s and HfO₂'s on silicon 0.9 to 2.3 eV too high. Nine of the alloy channels weren't compared, SiGe among them. The channel's gap, which the barrier for electrons subtracts, is unchecked, as are the density, the permittivity and the bonds.", "properties": {}}, "caveats": ["By our own rule, a cell is partly crystallised if its cations' strongest Bragg peak is over half a perfect crystal's. Glassy ones have 0.15 to 0.4 of it, and some lie between.", "The hybrid's gaps of these glasses can miss those of real films by about 2 eV either way. Silica's is 9.9 eV against a measured 8.9 (Afanas'ev and Stesmans, 2000)."], "quench_ps": 14.4, "partly_crystallised": false, "density_g_cm3": 4.596, "optical_permittivity_zz": 3.252, "gap_ev": {"r2scan": 2.983, "hse06": 4.13, "dielectric_dependent_pbe0": 5.454, "dielectric_dependent_pbe0_with_vibrations": 5.251}, "cations": {"Al": {"anions_around": 4.6, "median_bond_angstrom": 1.805}, "Ga": {"anions_around": 4.514, "median_bond_angstrom": 1.892}}, "largest_force_left_ev_angstrom": 0.036, "structure_from_learned_potential": {"lattice_angstrom": [[11.374, 0.0, 0.0], [0.0, 11.374, 0.0], [0.0, 0.0, 11.374]], "sites_fractional": [["O", 0.1598, 0.791, 0.2532], ["O", 0.9513, 0.9108, 0.9175], ["O", 0.5846, 0.4354, 0.2569], ["O", 0.3745, 0.4336, 0.4112], ["Al", 0.5794, 0.3979, 0.8216], ["O", 0.7831, 0.4509, 0.4598], ["Ga", 0.5266, 0.0947, 0.8059], ["O", 0.6839, 0.181, 0.0902], ["Al", 0.4948, 0.7373, 0.0888], ["O", 0.3439, 0.6882, 0.4253], ["O", 0.9912, 0.6058, 0.6303], ["O", 0.7644, 0.9158, 0.2979], ["Ga", 0.1119, 0.5068, 0.6785], ["O", 0.3703, 0.3128, 0.6128], ["Ga", 0.703, 0.6333, 0.9286], ["O", 0.2858, 0.9094, 0.9147], ["Al", 0.4627, 0.4214, 0.5445], ["Al", 0.5284, 0.8019, 0.8256], ["Al", 0.8592, 0.8607, 0.0283], ["Al", 0.0115, 0.7542, 0.5513], ["Ga", 0.5454, 0.9078, 0.5943], ["Ga", 0.7472, 0.0725, 0.2069], ["Ga", 0.2946, 0.4197, 0.0204], ["Ga", 0.413, 0.0822, 0.271], ["O", 0.931, 0.826, 0.6733], ["Ga", 0.0478, 0.0899, 0.1344], ["Ga", 0.7716, 0.1244, 0.9618], ["O", 0.0865, 0.136, 0.9792], ["Al", 0.0682, 0.4651, 0.2163], ["O", 0.7099, 0.4853, 0.8591], ["O", 0.168, 0.5247, 0.3216], ["Ga", 0.5757, 0.4674, 0.0962], ["O", 0.4171, 0.5689, 0.6183], ["O", 0.9278, 0.5177, 0.9809], ["Ga", 0.3747, 0.1583, 0.5547], ["O", 0.5708, 0.0366, 0.2588], ["Ga", 0.855, 0.5853, 0.1242], ["Al", 0.2979, 0.6934, 0.582], ["O", 0.7091, 0.926, 0.6278], ["O", 0.7519, 0.6419, 0.6304], ["O", 0.4694, 0.0934, 0.9605], ["O", 0.4295, 0.2246, 0.1784], ["Ga", 0.491, 0.7025, 0.3791], ["Ga", 0.1, 0.9697, 0.9285], ["O", 0.1178, 0.935, 0.0933], ["O", 0.3441, 0.7415, 0.1007], ["O", 0.9455, 0.3852, 0.2588], ["O", 0.0725, 0.9129, 0.5269], ["O", 0.5186, 0.8535, 0.9859], ["O", 0.1139, 0.7069, 0.9896], ["O", 0.0839, 0.4371, 0.8253], ["Al", 0.0661, 0.7554, 0.1329], ["Ga", 0.196, 0.6768, 0.356], ["O", 0.4308, 0.4449, 0.8164], ["O", 0.5345, 0.2522, 0.778], ["O", 0.5673, 0.6165, 0.0239], ["O", 0.3142, 0.9447, 0.3547], ["O", 0.7459, 0.4648, 0.0915], ["O", 0.9137, 0.0953, 0.6668], ["Ga", 0.3021, 0.9583, 0.7527], ["O", 0.5814, 0.3375, 0.4766], ["Ga", 0.6929, 0.519, 0.3447], ["Ga", 0.2771, 0.7239, 0.959], ["Ga", 0.9743, 0.249, 0.6173], ["O", 0.0097, 0.6098, 0.1792], ["Ga", 0.7752, 0.7908, 0.6942], ["O", 0.4345, 0.1901, 0.3937], ["O", 0.1932, 0.2957, 0.3324], ["Al", 0.2186, 0.4152, 0.4222], ["O", 0.4023, 0.4494, 0.1344], ["O", 0.5632, 0.3521, 0.9798], ["O", 0.7131, 0.1955, 0.5775], ["O", 0.9313, 0.8249, 0.1651], ["O", 0.2654, 0.554, 0.926], ["O", 0.3129, 0.86, 0.6136], ["O", 0.9924, 0.2089, 0.4525], ["Ga", 0.2285, 0.9398, 0.4923], ["O", 0.7782, 0.9889, 0.0573], ["Ga", 0.531, 0.2118, 0.0549], ["Ga", 0.8915, 0.2505, 0.3228], ["Ga", 0.8534, 0.778, 0.3033], ["Ga", 0.5901, 0.612, 0.6136], ["O", 0.5397, 0.7571, 0.6654], ["O", 0.8608, 0.3703, 0.6421], ["O", 0.5827, 0.5903, 0.4473], ["Al", 0.2212, 0.9366, 0.2238], ["Ga", 0.0116, 0.9695, 0.6685], ["O", 0.7707, 0.6362, 0.2615], ["Al", 0.7109, 0.3526, 0.571], ["O", 0.5178, 0.0657, 0.5532], ["O", 0.1419, 0.4184, 0.5521], ["Al", 0.4042, 0.9597, 0.0085], ["O", 0.1372, 0.0697, 0.2714], ["O", 0.227, 0.6218, 0.7075], ["O", 0.6845, 0.7638, 0.8324], ["Al", 0.3534, 0.5719, 0.7852], ["Ga", 0.7557, 0.0754, 0.6733], ["O", 0.918, 0.7276, 0.4351], ["Ga", 0.6086, 0.8917, 0.3074], ["O", 0.2705, 0.2959, 0.9082], ["O", 0.1398, 0.4304, 0.0795], ["Ga", 0.605, 0.1762, 0.4437], ["O", 0.7387, 0.182, 0.3394], ["O", 0.2252, 0.1058, 0.5085], ["Ga", 0.1071, 0.2672, 0.868], ["O", 0.137, 0.975, 0.768], ["Ga", 0.4342, 0.3577, 0.2785], ["O", 0.6931, 0.0762, 0.8243], ["O", 0.4854, 0.941, 0.763], ["O", 0.803, 0.7127, 0.0248], ["Ga", 0.819, 0.3989, 0.9588], ["O", 0.3464, 0.9947, 0.1458], ["O", 0.4021, 0.7091, 0.8428], ["Ga", 0.8635, 0.5309, 0.5787], ["Al", 0.136, 0.1702, 0.3936], ["O", 0.6066, 0.446, 0.6591], ["O", 0.5489, 0.8403, 0.4458], ["O", 0.9099, 0.1349, 0.2014], ["Ga", 0.3677, 0.287, 0.7755], ["O", 0.0968, 0.2277, 0.7161], ["O", 0.8604, 0.252, 0.9182], ["O", 0.1555, 0.7072, 0.5091], ["O", 0.5444, 0.7574, 0.2348], ["O", 0.3546, 0.1155, 0.7286], ["Ga", 0.0871, 0.5389, 0.9571]]}, "structure_after_r2scan": {"lattice_angstrom": [[11.547, -0.208, 0.33], [-0.208, 11.151, 0.171], [0.33, 0.171, 11.367]], "sites_fractional": [["O", 0.1541, 0.7917, 0.2555], ["O", 0.9557, 0.9125, 0.9217], ["O", 0.5653, 0.4274, 0.2581], ["O", 0.3688, 0.4413, 0.4114], ["Al", 0.5823, 0.404, 0.8226], ["O", 0.7842, 0.4605, 0.453], ["Ga", 0.5393, 0.0968, 0.805], ["O", 0.6852, 0.1836, 0.0872], ["Al", 0.4875, 0.7296, 0.0906], ["O", 0.3378, 0.681, 0.4242], ["O", 0.9901, 0.6124, 0.6308], ["O", 0.7632, 0.9073, 0.3077], ["Ga", 0.097, 0.5058, 0.6798], ["O", 0.3754, 0.3206, 0.6126], ["Ga", 0.7046, 0.6368, 0.9324], ["O", 0.2873, 0.9097, 0.9161], ["Al", 0.4639, 0.4355, 0.5309], ["Al", 0.5295, 0.8014, 0.8248], ["Al", 0.8593, 0.8618, 0.0348], ["Al", 0.0123, 0.7656, 0.5561], ["Ga", 0.551, 0.9105, 0.589], ["Ga", 0.7445, 0.076, 0.2059], ["Ga", 0.289, 0.4149, 0.0193], ["Ga", 0.4194, 0.0704, 0.2754], ["O", 0.926, 0.8338, 0.6764], ["Ga", 0.0471, 0.0836, 0.1357], ["Ga", 0.7749, 0.1249, 0.9588], ["O", 0.085, 0.1335, 0.9787], ["Al", 0.0615, 0.4722, 0.2196], ["O", 0.7159, 0.4897, 0.8622], ["O", 0.157, 0.5241, 0.3285], ["Ga", 0.5673, 0.4616, 0.0983], ["O", 0.4196, 0.5752, 0.6196], ["O", 0.9279, 0.5209, 0.9885], ["Ga", 0.3758, 0.1635, 0.555], ["O", 0.5734, 0.0265, 0.25], ["Ga", 0.8498, 0.5842, 0.1289], ["Al", 0.2954, 0.6958, 0.5805], ["O", 0.7115, 0.9357, 0.6182], ["O", 0.754, 0.6577, 0.6089], ["O", 0.4745, 0.0925, 0.9581], ["O", 0.4232, 0.2101, 0.1758], ["Ga", 0.4865, 0.6893, 0.3809], ["Ga", 0.1049, 0.9674, 0.9285], ["O", 0.1201, 0.9329, 0.0945], ["O", 0.3388, 0.7204, 0.1035], ["O", 0.9461, 0.3789, 0.2645], ["O", 0.0712, 0.9247, 0.53], ["O", 0.5119, 0.8487, 0.9828], ["O", 0.1165, 0.7079, 0.9929], ["O", 0.0748, 0.4338, 0.8296], ["Al", 0.0649, 0.7614, 0.1347], ["Ga", 0.1945, 0.679, 0.3584], ["O", 0.4351, 0.4493, 0.8205], ["O", 0.5368, 0.2561, 0.7753], ["O", 0.5635, 0.6136, 0.0237], ["O", 0.31, 0.9466, 0.3546], ["O", 0.7383, 0.4626, 0.0964], ["O", 0.9193, 0.1039, 0.6634], ["Ga", 0.3075, 0.9569, 0.7528], ["O", 0.589, 0.349, 0.4802], ["Ga", 0.6773, 0.4978, 0.3455], ["Ga", 0.2787, 0.7189, 0.9611], ["Ga", 0.9913, 0.2667, 0.6094], ["O", 0.0015, 0.613, 0.1853], ["Ga", 0.7701, 0.7983, 0.6886], ["O", 0.4424, 0.1952, 0.3902], ["O", 0.2215, 0.2927, 0.3341], ["Al", 0.2155, 0.4159, 0.4252], ["O", 0.3911, 0.4379, 0.1329], ["O", 0.5622, 0.3509, 0.9793], ["O", 0.7127, 0.2035, 0.5782], ["O", 0.929, 0.8256, 0.1687], ["O", 0.2591, 0.5495, 0.9212], ["O", 0.3179, 0.8597, 0.6146], ["O", 0.0046, 0.2063, 0.4471], ["Ga", 0.2292, 0.9365, 0.4992], ["O", 0.7769, 0.9882, 0.0602], ["Ga", 0.5337, 0.2057, 0.0567], ["Ga", 0.897, 0.2371, 0.3291], ["Ga", 0.8502, 0.7699, 0.3111], ["Ga", 0.5962, 0.6146, 0.6141], ["O", 0.5524, 0.7597, 0.6687], ["O", 0.873, 0.3791, 0.6265], ["O", 0.5712, 0.5763, 0.452], ["Al", 0.2201, 0.9386, 0.2248], ["Ga", 0.015, 0.9801, 0.6776], ["O", 0.7646, 0.6303, 0.2698], ["Al", 0.7212, 0.363, 0.5759], ["O", 0.5165, 0.0672, 0.5451], ["O", 0.1235, 0.409, 0.5532], ["Al", 0.4035, 0.9568, 0.0056], ["O", 0.1383, 0.0705, 0.2678], ["O", 0.2245, 0.6097, 0.7011], ["O", 0.6838, 0.7674, 0.8333], ["Al", 0.3517, 0.5694, 0.7791], ["Ga", 0.765, 0.0831, 0.667], ["O", 0.9257, 0.7156, 0.4389], ["Ga", 0.6099, 0.8811, 0.3038], ["O", 0.2643, 0.2953, 0.9047], ["O", 0.1357, 0.432, 0.0855], ["Ga", 0.6076, 0.1865, 0.4483], ["O", 0.7387, 0.1798, 0.3403], ["O", 0.231, 0.1066, 0.5075], ["Ga", 0.1031, 0.2654, 0.8648], ["O", 0.1421, 0.9664, 0.7666], ["Ga", 0.4062, 0.3411, 0.2801], ["O", 0.7003, 0.0812, 0.8225], ["O", 0.4907, 0.9446, 0.7604], ["O", 0.7988, 0.7138, 0.0305], ["Ga", 0.8172, 0.402, 0.9615], ["O", 0.3514, 0.9822, 0.1462], ["O", 0.3971, 0.711, 0.8361], ["Ga", 0.8712, 0.5603, 0.5438], ["Al", 0.1457, 0.1646, 0.3916], ["O", 0.6202, 0.4547, 0.666], ["O", 0.5411, 0.8318, 0.446], ["O", 0.9105, 0.1255, 0.2058], ["Ga", 0.3734, 0.2869, 0.776], ["O", 0.0984, 0.2232, 0.715], ["O", 0.8685, 0.2575, 0.9197], ["O", 0.1581, 0.7269, 0.5104], ["O", 0.5389, 0.7486, 0.233], ["O", 0.3543, 0.1173, 0.725], ["Ga", 0.0862, 0.5369, 0.96]]}, "run_times": ["r²SCAN and HSE06 on the channel's crystal in our DFT code (8 atoms): 26 s on 16 vCPUs (Intel Xeon).", "melt, quench and vibrations of the glass with PET-MAD, 6 runs (125 atoms): 1,262 to 3,240 s each on 4 vCPUs (AMD EPYC, Intel Xeon).", "r²SCAN relaxation of the glass in our DFT code, 6 runs (125 atoms): 113 to 561 s each on 16 vCPUs (AMD EPYC, Intel Xeon).", "levels of the glass in our DFT code, once with HSE06 and twice with dielectric-dependent PBE0, 6 runs (125 atoms): 274 to 1,217 s each on 16 vCPUs (AMD EPYC, Intel Xeon).", "melt and quench of the insulator on the channel with PET-MAD, 10 runs (239 atoms): 563 to 1,585 s each on 16 vCPUs (AMD EPYC, Intel Xeon).", "r²SCAN relaxation of the stack in our DFT code, 10 runs (239 atoms): 117 to 269 s each on 16 vCPUs (AMD EPYC, Intel Xeon)."]}